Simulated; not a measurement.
{"formula": "LiPd2Ge", "space_group": "Fm-3m", "property": "relaxed structure and ground state", "method": {"name": "revPBE+D3", "program": "dft", "in_general": "The crystal is relaxed with density functional theory in a plane-wave PAW code, using revPBE+D3, with spin. That is revPBE, a GGA functional, with the D3(BJ) correction for dispersion forces. DFT starts from a learned potential's guess (PET-MAD or PET-OMat) where that lies near the starting structure, and from the starting structure too where the guess goes far. A few collinear magnetic orders are tried wherever a moment survives, and the relaxation keeps the starting symmetry unless such an order lowers it. All this is at 0 K, for perfectly ordered crystals, without zero-point energy, spin–orbit coupling or a Hubbard U."}, "structure": {"cell": {"a": 5.935}, "sites": [["Li", "4a", 0, 0, 0], ["Pd", "8c", 0.25, 0.25, 0.25], ["Ge", "4b", 0.5, 0.5, 0.5]], "relaxed_in": "revPBE+D3", "starting_structure": "a calculated one from the Materials Project", "before_relaxation": {"space_group": "Fm-3m", "cell": {"a": 6.024}, "sites": [["Li", "4a", 0, 0, 0], ["Pd", "8c", 0.25, 0.25, 0.25], ["Ge", "4b", 0.5, 0.5, 0.5]]}}, "values": {"volume_Å3_per_atom": 13.06, "density_g_per_cm3": 9.29, "formation_energy_eV_per_atom": -0.72, "band_gap_eV": 0.0, "magnetic_order": "none"}, "notes_on_the_results": {"notes": ["Relaxed LiPd₂Ge: space group Fm-3m, 4 atoms in the primitive cell, 13.06 Å³ per atom, 9.29 g/cm³", "Neighbours: Li has 8 Pd at 2.57 Å and 6 Ge at 2.97 Å. Pd has 4 Ge at 2.57 Å, 4 Li at 2.57 Å and 6 Pd at 2.97 Å. Ge has 8 Pd at 2.57 Å and 6 Li at 2.97 Å.", "Formation energy: −0.720 eV per atom, from bcc Li (space group Im-3m), fcc Pd (space group Fm-3m) and Ge (space group Fd-3m).", "Magnetism: no moments. No lower state came from starting with parallel spins.", "Band gap (revPBE+D3): none, so it is a metal. The density of states at the Fermi level, averaged over about 0.1 eV, is 0.41 per eV per atom."]}, "run_times": {"this_calculation": ["revPBE+D3 single point, 4 runs (4 atoms): from 3 s (6×6×6 k-mesh, spin-polarised) to 3 s (9×9×9 k-mesh, spin-polarised, light settings) on 4 vCPUs (AMD EPYC), summing to 12 s.", "revPBE+D3 relaxation, 2 runs (4 atoms, 5 steps): 4 s (9×9×9 k-mesh) and 7 s (16×16×16 k-mesh) on 4 vCPUs (AMD EPYC).", "revPBE+D3 single point with band energies (4 atoms, 1,024 k-points, bands at 145 k-points): 6 s on 4 vCPUs (Intel Xeon).", "s-dftd3, D3 dispersion energies at several volumes (4 atoms): 1 s on 4 vCPUs (AMD EPYC).", "Together these used 2.0 vCPU-minutes."]}}